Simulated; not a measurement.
{"material": "AgNbO₃/NaNbO₃ on NaNbO₃(001)", "family": "junctions of perovskite oxides", "design": {"substrate": "NaNbO3", "face": "001", "first": "AgNbO3", "second": "NaNbO3"}, "junction": "AgNbO₃/NaNbO₃ on NaNbO₃(001)", "structure": "perovskite", "substrate": "NaNbO₃", "face": "(001)", "method": {"program": "dft", "version": "0.2.0 for most permittivities and relaxations of superlattices", "settings": "PAW at 520 eV. Each layer is relaxed in r²SCAN as a strained bulk crystal. Its band edges are those of a dielectric-dependent hybrid, which is PBE0 with its share of exact exchange set once to the inverse of the layer's electronic permittivity in r²SCAN. r²SCAN adds the shifts from a finer k-mesh and from spin–orbit coupling. The potentials at the atoms of an r²SCAN superlattice line up the two layers, whose middles are held while the interfaces relax, and the barriers are the mean of its two interfaces'."}, "check_against_measurements": {"summary": "The barrier for holes was compared with five measured junctions (Schafranek et al., 2011; Treske et al., 2015; Baniecki et al., 2017; Kim et al., 2019; Hoffmann et al., 2026), which are too few for a verdict. Two of the five are photoemission values that their authors think 0.3 and 0.4 eV too small, and two more junctions were left out since laboratories disagree. Its mean error was 0.58 eV in a value, more than the measured values' mean size of 0.34 eV, and 0.43 eV in a change between two junctions, which beats predicting no change (0.73 eV) only through one of the five. Two barriers calculated as 1.1 eV were measured as 0.16 and 0.30 eV, and one calculated as −0.54 eV as 0.15 eV. HSE06, which hadn't been chosen beforehand, did better on the same five, with 0.37 eV in a value and 0.16 eV in a change. The barrier for electrons did worse than predicting no change, with a mean error of 1.2 eV on six junctions, whose values were derived from valence offsets and gaps, or from tunnelling fits that their authors call underestimates (Kim et al., 2017 and 2019; Cho et al., 2021). Alloys and the gaps are unchecked.", "properties": {"barrier for holes": {"bar": "missed, with too few cases, an error in a change of 0.43 eV, against a bar of 0.35 and 0.73 for predicting no change, and an error in a value of 0.58 eV, against a bar of 0.17", "least_change_taken_as_resolved": "0.75 eV"}}, "failed": {"barrier for electrons": "an error in a change of 0.83 eV, against a bar of 0.13 and 0.27 for predicting no change"}}, "warnings": "An alloy is one small ordered cell, the interfaces are undoped, and the atoms don't vibrate. Whether a layer could be grown, or would relax its strain, separate or take another structure, is untested. Each bulk layer keeps a centre of inversion, so a ferroelectric is calculated unpolarised. The superlattice's free planes can polarise. In five junctions with a titanate, barring their moves in the plane changed the r²SCAN line-up by up to 0.05 eV. Relaxed in the DFT code's r²SCAN, eleven alloys' lattice constants lay from 0.1% below to 0.8% above the interpolated ones, so an alloy's strains can be out by that much. Two B cations in equal amounts are in rock-salt order, whose gap may be far from a random alloy's. The layers share an AO plane at one interface and a BO₂ plane at the other, and the barriers are the mean of the two. Those planes leave no charge even where the cations' valences differ, so any electron gas is left out.", "definitions": "The barrier for electrons is the second layer's conduction edge less the first's, and that for holes is the first's valence edge less the second's. Of the four methods, the last is the result, and the only one that the check against measurements speaks of. The substrate only sets the lattice in the plane. Strain is positive under tension, against a lattice that in an alloy is interpolated linearly between calculated ones.", "barriers_from_the_first_layer_into_the_second_eV": {"r²SCAN": {"electrons": 0.227, "holes": 0.873}, "HSE06": {"electrons": 0.248, "holes": 0.758}, "dielectric-dependent hybrid": {"electrons": 0.344, "holes": 1.048}, "that hybrid with spin–orbit coupling": {"electrons": 0.323, "holes": 1.11}}, "calculated_alignment": "straddling (type I)", "layers": [{"material": "AgNbO₃", "is_an_ordered_model_of_an_alloy": false, "strains_along_the_cell_vectors_in_the_plane_percent": [-1.13, -1.13], "principal_strains_in_the_plane_percent": [-1.13, -1.13], "strain_along_the_growth_percent": 0.91, "mean_bonds_A": {"Nb–O": 1.988}, "mean_B_O_B_angles_degrees": {"in the plane": 156.6, "across the plane": 165.3}, "electronic_permittivity_r2scan": 7.28, "share_of_exact_exchange": 0.137, "orbitals_of_the_edges_r2scan": {"valence": {"O 2p": 0.421, "Ag 4d": 0.578}, "conduction": {"Nb 4d": 0.998}}, "gap_eV": {"r²SCAN": 1.392, "HSE06": 2.394, "dielectric-dependent hybrid": 2.159, "that hybrid with spin–orbit coupling": 2.098}, "structure_before_relaxing_A": {"symbols": ["O", "O", "O", "O", "O", "O", "O", "O", "O", "O", "O", "O", "Nb", "Nb", "Nb", "Nb", "Ag", "Ag", "Ag", "Ag"], "cell": [[5.492, 0.0, 0.0], [0.0, 5.492, 0.0], [0.0, 0.0, 7.909947]], "positions": [[1.2357, 1.5103, -0.197748], [3.9817, 1.2357, 0.197748], [1.5103, 4.2563, -0.197748], [4.2563, 3.9817, 0.197748], [0.274602, 0.0, 1.977487], [2.471398, 2.746, 1.977487], [1.2357, 1.5103, 4.152721], [3.9817, 1.2357, 3.757226], [1.5103, 4.2563, 4.152721], [4.2563, 3.9817, 3.757226], [-0.274602, 0.0, 5.932461], [3.020602, 2.746, 5.932461], [0.0, 0.0, 0.0], [2.746, 2.746, 0.0], [0.0, 0.0, 3.954974], [2.746, 2.746, 3.954974], [2.746, 0.0, 1.977487], [0.0, 2.746, 1.977487], [2.746, 0.0, 5.932461], [0.0, 2.746, 5.932461]]}, "structure_after_relaxing_A": {"symbols": ["O", "O", "O", "O", "O", "O", "O", "O", "O", "O", "O", "O", "Nb", "Nb", "Nb", "Nb", "Ag", "Ag", "Ag", "Ag"], "cell": [[5.492, 0.0, 0.0], [0.0, 5.492, 0.0], [0.0, 0.0, 7.927773]], "positions": [[1.118489, 1.625401, 7.7466], [3.864489, 1.120599, 0.181173], [1.627511, 4.371401, 7.7466], [4.373511, 3.866599, 0.181173], [0.248672, 0.057177, 1.981943], [2.497328, 2.803177, 1.981943], [1.118489, 1.625401, 4.145059], [3.864489, 1.120599, 3.782714], [1.627511, 4.371401, 4.145059], [4.373511, 3.866599, 3.782714], [5.243328, -0.057177, 5.94583], [2.994672, 2.688823, 5.94583], [0.0, 0.0, 0.0], [2.746, 2.746, 0.0], [0.0, 0.0, 3.963886], [2.746, 2.746, 3.963886], [2.742614, -0.050632, 1.981943], [0.003386, 2.695368, 1.981943], [2.749386, 0.050632, 5.94583], [-0.003386, 2.796632, 5.94583]]}}, {"material": "NaNbO₃", "is_an_ordered_model_of_an_alloy": false, "strains_along_the_cell_vectors_in_the_plane_percent": [0.0, 0.0], "principal_strains_in_the_plane_percent": [0.0, 0.0], "strain_along_the_growth_percent": 0.15, "mean_bonds_A": {"Nb–O": 1.984}, "mean_B_O_B_angles_degrees": {"in the plane": 156.2, "across the plane": 157.5}, "electronic_permittivity_r2scan": 5.57, "share_of_exact_exchange": 0.18, "orbitals_of_the_edges_r2scan": {"valence": {"O 2p": 0.995}, "conduction": {"O 2p": 0.02, "Nb 4d": 0.98}}, "gap_eV": {"r²SCAN": 2.491, "HSE06": 3.401, "dielectric-dependent hybrid": 3.551, "that hybrid with spin–orbit coupling": 3.531}, "structure_before_relaxing_A": {"symbols": ["O", "O", "O", "O", "O", "O", "O", "O", "O", "O", "O", "O", "Nb", "Nb", "Nb", "Nb", "Na", "Na", "Na", "Na"], "cell": [[5.492, 0.0, 0.0], [0.0, 5.492, 0.0], [0.0, 0.0, 7.767]], "positions": [[1.2357, 1.5103, -0.194172], [3.9817, 1.2357, 0.194172], [1.5103, 4.2563, -0.194172], [4.2563, 3.9817, 0.194172], [0.274605, 0.0, 1.94175], [2.471395, 2.746, 1.94175], [1.2357, 1.5103, 4.077672], [3.9817, 1.2357, 3.689328], [1.5103, 4.2563, 4.077672], [4.2563, 3.9817, 3.689328], [-0.274605, 0.0, 5.82525], [3.020605, 2.746, 5.82525], [0.0, 0.0, 0.0], [2.746, 2.746, 0.0], [0.0, 0.0, 3.8835], [2.746, 2.746, 3.8835], [2.746, 0.0, 1.94175], [0.0, 2.746, 1.94175], [2.746, 0.0, 5.82525], [0.0, 2.746, 5.82525]]}, "structure_after_relaxing_A": {"symbols": ["O", "O", "O", "O", "O", "O", "O", "O", "O", "O", "O", "O", "Nb", "Nb", "Nb", "Nb", "Na", "Na", "Na", "Na"], "cell": [[5.492, 0.0, 0.0], [0.0, 5.492, 0.0], [0.0, 0.0, 7.778423]], "positions": [[1.157296, 1.586219, 7.504039], [3.903296, 1.159781, 0.274384], [1.588704, 4.332219, 7.504039], [4.334704, 3.905781, 0.274384], [0.378825, 0.0788, 1.944606], [2.367175, 2.8248, 1.944606], [1.157296, 1.586219, 4.163596], [3.903296, 1.159781, 3.614827], [1.588704, 4.332219, 4.163596], [4.334704, 3.905781, 3.614827], [5.113175, -0.0788, 5.833817], [3.124825, 2.6672, 5.833817], [0.0, 0.0, 0.0], [2.746, 2.746, 0.0], [0.0, 0.0, 3.889212], [2.746, 2.746, 3.889212], [2.76363, -0.13795, 1.944606], [-0.01763, 2.60805, 1.944606], [2.72837, 0.13795, 5.833817], [0.01763, 2.88395, 5.833817]]}}], "superlattice": {"thicknesses_A": {"AgNbO₃": 21.8, "NaNbO₃": 25.3}, "atoms_held": [1, 3, 6, 8, 11, 14, 17, 20, 23, 26, 29, 31, 34, 36, 39, 42, 45, 48, 51, 53, 56, 59, 63, 66, 70, 73, 76, 79, 82, 85, 89, 92, 95, 98, 102, 105, 108, 111, 115, 118], "structure_before_relaxing_A": {"symbols": ["O", "O", "O", "O", "O", "O", "O", "O", "O", "O", "O", "O", "O", "O", "O", "O", "O", "O", "O", "O", "O", "O", "O", "O", "O", "O", "O", "O", "O", "O", "O", "O", "O", "Nb", "Nb", "Nb", "Nb", "Nb", "Nb", "Nb", "Nb", "Nb", "Nb", "Nb", "Ag", "Ag", "Ag", "Ag", "Ag", "Ag", "Ag", "Ag", "Ag", "Ag", "Ag", "O", "O", "O", "O", "O", "O", "O", "O", "O", "O", "O", "O", "O", "O", "O", "O", "O", "O", "O", "O", "O", "O", "O", "O", "O", "O", "O", "O", "O", "O", "O", "O", "O", "O", "O", "O", "O", "O", "O", "Nb", "Nb", "Nb", "Nb", "Nb", "Nb", "Nb", "Nb", "Nb", "Nb", "Nb", "Nb", "Nb", "Na", "Na", "Na", "Na", "Na", "Na", "Na", "Na", "Na", "Na", "Na", "Na", "Na"], "cell": [[5.492, 0.0, 0.0], [0.0, 5.492, 0.0], [0.0, 0.0, 47.08125]], "positions": [[1.118489, 1.625401, 46.900078], [1.118489, 1.625401, 7.7466], [1.118489, 1.625401, 15.674373], [3.864489, 1.120599, 8.108946], [3.864489, 1.120599, 16.036719], [1.627511, 4.371401, 46.900078], [1.627511, 4.371401, 7.7466], [1.627511, 4.371401, 15.674373], [4.373511, 3.866599, 8.108946], [4.373511, 3.866599, 16.036719], [0.248672, 0.057177, 1.981943], [0.248672, 0.057177, 9.909716], [0.248672, 0.057177, 17.837489], [2.497328, 2.803177, 1.981943], [2.497328, 2.803177, 9.909716], [2.497328, 2.803177, 17.837489], [1.118489, 1.625401, 4.145059], [1.118489, 1.625401, 12.072832], [1.118489, 1.625401, 20.000605], [3.864489, 1.120599, 3.782714], [3.864489, 1.120599, 11.710487], [3.864489, 1.120599, 19.63826], [1.627511, 4.371401, 4.145059], [1.627511, 4.371401, 12.072832], [1.627511, 4.371401, 20.000605], [4.373511, 3.866599, 3.782714], [4.373511, 3.866599, 11.710487], [4.373511, 3.866599, 19.63826], [5.243328, 5.434823, 5.94583], [5.243328, 5.434823, 13.873603], [2.994672, 2.688823, 5.94583], [2.994672, 2.688823, 13.873603], [2.994672, 2.688823, 21.801376], [0.0, 0.0, 0.0], [0.0, 0.0, 7.927773], [0.0, 0.0, 15.855546], [2.746, 2.746, 7.927773], [2.746, 2.746, 15.855546], [0.0, 0.0, 3.963886], [0.0, 0.0, 11.891659], [0.0, 0.0, 19.819432], [2.746, 2.746, 3.963886], [2.746, 2.746, 11.891659], [2.746, 2.746, 19.819432], [2.742614, 5.441368, 1.981943], [2.742614, 5.441368, 9.909716], [2.742614, 5.441368, 17.837489], [0.003386, 2.695368, 1.981943], [0.003386, 2.695368, 9.909716], [0.003386, 2.695368, 17.837489], [2.749386, 0.050632, 5.94583], [2.749386, 0.050632, 13.873603], [5.488614, 2.796632, 5.94583], [5.488614, 2.796632, 13.873603], [5.488614, 2.796632, 21.801376], [1.157296, 1.586219, 23.471597], [1.157296, 1.586219, 31.25002], [1.157296, 1.586219, 39.028443], [3.903296, 1.159781, 24.020365], [3.903296, 1.159781, 31.798788], [3.903296, 1.159781, 39.577211], [3.903296, 1.159781, 0.274384], [1.588704, 4.332219, 23.471597], [1.588704, 4.332219, 31.25002], [1.588704, 4.332219, 39.028443], [4.334704, 3.905781, 24.020365], [4.334704, 3.905781, 31.798788], [4.334704, 3.905781, 39.577211], [4.334704, 3.905781, 0.274384], [0.378825, 0.0788, 25.690587], [0.378825, 0.0788, 33.46901], [0.378825, 0.0788, 41.247433], [2.367175, 2.8248, 25.690587], [2.367175, 2.8248, 33.46901], [2.367175, 2.8248, 41.247433], [1.157296, 1.586219, 27.909577], [1.157296, 1.586219, 35.688], [1.157296, 1.586219, 43.466423], [3.903296, 1.159781, 27.360808], [3.903296, 1.159781, 35.139231], [3.903296, 1.159781, 42.917654], [1.588704, 4.332219, 27.909577], [1.588704, 4.332219, 35.688], [1.588704, 4.332219, 43.466423], [4.334704, 3.905781, 27.360808], [4.334704, 3.905781, 35.139231], [4.334704, 3.905781, 42.917654], [5.113175, 5.4132, 21.801375], [5.113175, 5.4132, 29.579798], [5.113175, 5.4132, 37.358221], [5.113175, 5.4132, 45.136644], [3.124825, 2.6672, 29.579798], [3.124825, 2.6672, 37.358221], [3.124825, 2.6672, 45.136644], [-0.0, -0.0, 23.745981], [-0.0, -0.0, 31.524404], [-0.0, -0.0, 39.302827], [2.746, 2.746, 23.745981], [2.746, 2.746, 31.524404], [2.746, 2.746, 39.302827], [2.746, 2.746, -0.0], [-0.0, -0.0, 27.635193], [-0.0, -0.0, 35.413616], [-0.0, -0.0, 43.192039], [2.746, 2.746, 27.635193], [2.746, 2.746, 35.413616], [2.746, 2.746, 43.192039], [2.76363, 5.35405, 25.690587], [2.76363, 5.35405, 33.46901], [2.76363, 5.35405, 41.247433], [5.47437, 2.60805, 25.690587], [5.47437, 2.60805, 33.46901], [5.47437, 2.60805, 41.247433], [2.72837, 0.13795, 21.801375], [2.72837, 0.13795, 29.579798], [2.72837, 0.13795, 37.358221], [2.72837, 0.13795, 45.136644], [0.01763, 2.88395, 29.579798], [0.01763, 2.88395, 37.358221], [0.01763, 2.88395, 45.136644]]}, "structure_after_relaxing_A": {"symbols": ["O", "O", "O", "O", "O", "O", "O", "O", "O", "O", "O", "O", "O", "O", "O", "O", "O", "O", "O", "O", "O", "O", "O", "O", "O", "O", "O", "O", "O", "O", "O", "O", "O", "Nb", "Nb", "Nb", "Nb", "Nb", "Nb", "Nb", "Nb", "Nb", "Nb", "Nb", "Ag", "Ag", "Ag", "Ag", "Ag", "Ag", "Ag", "Ag", "Ag", "Ag", "Ag", "O", "O", "O", "O", "O", "O", "O", "O", "O", "O", "O", "O", "O", "O", "O", "O", "O", "O", "O", "O", "O", "O", "O", "O", "O", "O", "O", "O", "O", "O", "O", "O", "O", "O", "O", "O", "O", "O", "O", "Nb", "Nb", "Nb", "Nb", "Nb", "Nb", "Nb", "Nb", "Nb", "Nb", "Nb", "Nb", "Nb", "Na", "Na", "Na", "Na", "Na", "Na", "Na", "Na", "Na", "Na", "Na", "Na", "Na"], "cell": [[5.492, 0.0, 0.0], [0.0, 5.492, 0.0], [0.0, 0.0, 47.08125]], "positions": [[1.151341, 1.570233, 46.80305], [1.118489, 1.625401, 7.7466], [1.096669, 1.643136, 15.652408], [3.864489, 1.120599, 8.108946], [3.872216, 1.136178, 16.044311], [1.597326, 4.316978, 46.802553], [1.627511, 4.371401, 7.7466], [1.646134, 4.389136, 15.672026], [4.373511, 3.866599, 8.108946], [4.360434, 3.883271, 16.059298], [0.293094, 0.058502, 1.983985], [0.248672, 0.057177, 9.909716], [0.267498, 0.093486, 17.837324], [2.455202, 2.804423, 1.984155], [2.497328, 2.803177, 9.909716], [2.463722, 2.789787, 17.837498], [1.09873, 1.63061, 4.166221], [1.118489, 1.625401, 12.072832], [1.16198, 1.580899, 20.079131], [3.876629, 1.126443, 3.762639], [3.864489, 1.120599, 11.710487], [3.839506, 1.097813, 19.656], [1.649252, 4.376794, 4.167321], [1.627511, 4.371401, 12.072832], [1.621236, 4.358326, 20.038565], [4.363493, 3.872467, 3.763128], [4.373511, 3.866599, 11.710487], [4.387623, 3.861033, 19.583656], [5.238475, 5.430961, 5.944028], [5.243328, 5.434823, 13.873603], [2.999676, 2.684801, 5.944176], [2.994672, 2.688823, 13.873603], [3.063831, 2.725239, 21.781237], [-0.02078, 0.122071, 0.004096], [0.0, 0.0, 7.927773], [0.024425, -0.118917, 15.861066], [2.746, 2.746, 7.927773], [2.713904, 2.625676, 15.853048], [0.033411, -0.137368, 3.962848], [0.0, 0.0, 11.891659], [-0.031849, 0.12667, 19.825112], [2.71363, 2.608392, 3.962576], [2.746, 2.746, 11.891659], [2.767069, 2.881249, 19.811446], [2.751423, 5.410529, 1.976232], [2.742614, 5.441368, 9.909716], [2.740019, 5.439602, 17.842161], [-0.002207, 2.666911, 1.975893], [0.003386, 2.695368, 9.909716], [0.00415, 2.679284, 17.840698], [2.78476, 0.010356, 5.955976], [2.749386, 0.050632, 13.873603], [5.454195, 2.755879, 5.954108], [5.488614, 2.796632, 13.873603], [5.493357, 2.83685, 21.795921], [1.134691, 1.64018, 23.499485], [1.157296, 1.586219, 31.25002], [1.146757, 1.575474, 39.026349], [3.895938, 1.177697, 23.978082], [3.903296, 1.159781, 31.798788], [3.875676, 1.117055, 39.577953], [3.840691, 1.081223, 0.199173], [1.662842, 4.42432, 23.535949], [1.588704, 4.332219, 31.25002], [1.600594, 4.322263, 39.027137], [4.346043, 3.932162, 24.063982], [4.334704, 3.905781, 31.798788], [4.362978, 3.862787, 39.576969], [4.399402, 3.827344, 0.201352], [0.362293, 0.110769, 25.691474], [0.378825, 0.0788, 33.46901], [0.372265, 0.08818, 41.249007], [2.379109, 2.813081, 25.691508], [2.367175, 2.8248, 33.46901], [2.373772, 2.832584, 41.249052], [1.13653, 1.589098, 27.92329], [1.157296, 1.586219, 35.688], [1.123641, 1.642572, 43.459862], [3.867695, 1.115463, 27.371055], [3.903296, 1.159781, 35.139231], [3.889558, 1.17473, 42.929993], [1.604778, 4.332385, 27.903674], [1.588704, 4.332219, 35.688], [1.622924, 4.3883, 43.457282], [4.366337, 3.86412, 27.3576], [4.334704, 3.905781, 35.139231], [4.348411, 3.92099, 42.927611], [5.172418, 5.397588, 21.782734], [5.111774, 5.394742, 29.580177], [5.113175, 5.4132, 37.358221], [5.140033, 5.414766, 45.141447], [3.126295, 2.657062, 29.579155], [3.124825, 2.6672, 37.358221], [3.100739, 2.671317, 45.141662], [0.040125, -0.115805, 23.749316], [0.0, 0.0, 31.524404], [-0.024616, 0.104149, 39.301335], [2.736744, 2.651362, 23.749971], [2.746, 2.746, 31.524404], [2.769374, 2.850457, 39.300417], [2.771738, 2.867878, 0.003516], [-0.022555, 0.117532, 27.641813], [0.0, 0.0, 35.413616], [0.023128, -0.092362, 43.191158], [2.77847, 2.859684, 27.638404], [2.746, 2.746, 35.413616], [2.71935, 2.65429, 43.191086], [2.758805, 5.361904, 25.660765], [2.76363, 5.35405, 33.46901], [2.753996, 5.354611, 41.276203], [5.497791, 2.600377, 25.674718], [5.47437, 2.60805, 33.46901], [5.482501, 2.607399, 41.276623], [2.750728, 0.139924, 21.761552], [2.715162, 0.187547, 29.574627], [2.72837, 0.13795, 37.358221], [2.746406, 0.151218, 45.157947], [0.033799, 2.936428, 29.57932], [0.01763, 2.88395, 37.358221], [0.001183, 2.899243, 45.159448]]}}, "run_times": ["r²SCAN relaxation of a strained layer in the DFT code, 4 runs (20 atoms): 20 to 47 s each on 16 vCPUs (AMD EPYC, Intel Xeon).", "r²SCAN bands and permittivity of a strained layer in the DFT code, 2 runs (20 atoms): 62 to 85 s each on 16 vCPUs (AMD EPYC).", "r²SCAN, HSE06, dielectric-dependent hybrid and spin–orbit levels of a strained layer in the DFT code, 2 runs (20 atoms): 107 to 123 s each on 16 vCPUs (AMD EPYC, Intel Xeon).", "r²SCAN relaxation of the superlattice (120 atoms): 288 s on 16 vCPUs (AMD EPYC)."]}